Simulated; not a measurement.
{"formula": "BiVO4", "space_group": "I4_1/a", "property": "the band gap in the modified Becke–Johnson potential, a semilocal stand-in for a hybrid", "method": {"name": "the mBJ potential, starting from the crystal as relaxed in r²SCAN", "program": "VASP 6.6.1", "run_in": "mBJ", "in_general": "Tran and Blaha's potential (2009) is made for gaps. It is self-consistent on the ground state's structure and magnetic order, without spin–orbit coupling. In our tests against measured gaps, it erred by 0.2 eV without bias for 29 common s–p semiconductors, where r²SCAN was 0.55 too low. mBJ averaged 0.7 too low for wide-gap insulators, 0.4 for empty d shells and 1.3 for copper(I). Open d shells can be far off. VASP gives the potential and its levels, and our own scripts find the band edges.", "caveats": ["The authors of mBJ fitted its two parameters to the measured band gaps of 23 solids, and this crystal may have been among them."]}, "structure": {"origin_choice": 2, "cell": {"a": 5.121, "c": 11.624}, "sites": [["Bi", "4a", 0, 0.25, 0.125], ["V", "4b", 0, 0.25, 0.625], ["O", "16f", 0.1391, -0.001, 0.2963]], "relaxed_in": "r²SCAN", "starting_structure": "a calculated one from the Materials Project"}, "values": {"band_gap_in_mBJ_in_eV": 2.58, "excess_of_the_least_direct_gap_over_the_band_gap_in_mBJ_in_eV": 0.1}, "notes_on_the_results": {"notes": ["Band gap in mBJ, by VASP, on the structure that r²SCAN gave: 2.58 eV, indirect, from a point near k = (0.35, 0.33, 0) to a point near k = (0.09, 0.51, 0). The least direct gap is 2.68 eV, at a point near k = (0.12, 0.45, 0). Here k is in the reciprocal axes of the conventional cell.", "The potential's strength c, which follows from the cell's mean of |∇ρ|/ρ, is 1.41. Becke and Johnson's own potential has c = 1.", "Band gap in r²SCAN itself, by our DFT code in the ground state: 2.42 eV, indirect, from a point near k = (0.32, 0.35, 0) to a point near k = (0.09, 0.5, 0)."]}, "run_times": {"this_calculation": ["VASP, mBJ ground state and band-edge search (12 atoms, 75 k-points): 3.0 min on 16 vCPUs (Intel Xeon)."]}}